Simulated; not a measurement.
{"formula": "Hf3Ge", "space_group": "P4_2/n", "property": "surface energy and work function", "of": {"face": "(1 1 0)", "termination": "2 Hf, with HfGe at 0.45 Å beneath it as cut"}, "method": {"name": "r²SCAN on a slab", "program": "dft", "known_error": "In our r²SCAN tests, work functions were 0.2 eV too low on average and up to 0.7 (37 faces of 16 crystals), and five elements' mean surface energies within 21% of measurement; compounds' are untested."}, "notes": ["The surface stress is rough: in our test on one face of a metal, it went from 0.8 to 1.9 N/m with the mesh and the thickness.", "The cut breaks 28.6 Hf–Hf (3.13 to 3.74 Å) and 14.3 Hf–Ge (2.77 to 2.90 Å) bonds per nm², for the two new faces together.", "The slab is bare and stoichiometric. A learned potential (PET-OMat) chose its cut and starting positions, from which r²SCAN relaxed it. A reconstruction may have been missed, and no other thickness was tried.", "The values leave out spin–orbit coupling."], "structure": {"origin_choice": 2, "cell": {"a": 10.936, "c": 5.417}, "sites": [["Hf", "8g", 0.034, 0.5686, 0.2446], ["Hf", "8g", 0.1096, 0.2224, 0.0284], ["Hf", "8g", 0.1428, 0.6677, 0.7242], ["Ge", "8g", 0.0463, 0.2087, 0.5359]], "relaxed_in": "r²SCAN", "starting_structure": "a calculated one from the Materials Project", "slab": {"atoms": 64, "thickness_A": 15.5, "surface_cell": {"a": 5.42, "b": 15.47, "gamma": 90.0}}}, "values": {"surface_energy_J_per_m2": 1.88, "work_function_eV": 3.51, "tensile_surface_stress_averaged_over_directions_N_per_m": 0.6, "outer_atoms_move_out_from_slab_middle_A": {"Hf": -0.3}}, "ground_state": {"method": "r²SCAN", "program": "dft", "energy_above_hull_meV_per_atom": 19, "magnetic_order": "none"}, "run_times": {"this_property": ["The learned potential PET-OMat, first guess at the structure, which DFT may not use (32 atoms): 13 s on 4 vCPUs (AMD EPYC).", "The learned potential PET-OMat, screening and relaxations of candidate slabs, 3 runs (at most 112 atoms): from 64 s (1 face) to 6.9 min (12 faces) on 16 vCPUs (AMD EPYC), summing to 9.7 min.", "r²SCAN relaxation in a fixed cell (64 atoms, 21 k-points, cell with vacuum, 6 steps): 8 s on one H100 GPU.", "r²SCAN relaxation in a fixed cell, 3 runs (cell with vacuum): from 76 s (32 atoms, 28 k-points, 5 steps) to 3.1 min (64 atoms, 16 k-points, 6 steps) on 16 vCPUs (AMD EPYC), summing to 7.1 min.", "r²SCAN single point, 4 runs: from 70 s (32 atoms, 300 k-points) to 2.2 min (64 atoms, 25 k-points, cell with vacuum) on 16 vCPUs (AMD EPYC), summing to 7.4 min.", "r²SCAN single point (32 atoms, 360 k-points): 7 s on one H100 GPU.", "r²SCAN single point, 2 runs (32 atoms): 2.4 min (50 k-points, cell with vacuum) and 3.9 min (300 k-points) on 4 vCPUs.", "Together these used 6.9 vCPU-hours and 14 s of an H100.", "These runs were for 4 cuts of its faces together."]}}